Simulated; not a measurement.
{"formula": "HfPd7Ga2", "space_group": "I4/mmm", "property": "electric field gradients and quadrupole couplings", "method": {"name": "r²SCAN", "program": "our DFT code", "known_error": "In our tests on 74 crystals, 83 quadrupole couplings of various elements lay typically 10% from the measured ones, and within 25% four times in five, though small ones can be far off."}, "notes": ["The gradients are for atoms at rest. Vzz is the tensor's principal value of largest size. A coupling is the size of eQVzz/h, for the isotope's tabulated quadrupole moment Q (Stone, IAEA, INDC(NDS)-0833, 2021). A site's number counts its element's sites in the structure's order.", "Spin–orbit coupling is left out, which can move the gradients at and beside Hf. In our tests it moved some heavy elements' by next to nothing, and Bi's in Bi₂Se₃ by over half."], "caution": "Some of these results are doubtful; see the notes after them.", "structure": {"cell": {"a": 4.035, "c": 19.756}, "sites": [["Hf", "2a", 0, 0, 0], ["Pd", "2b", 0, 0, 0.5], ["Pd", "4d", 0, 0.5, 0.25], ["Pd", "8g", 0, 0.5, 0.0983], ["Ga", "4e", 0, 0, 0.3251]], "relaxed_in": "r²SCAN", "starting_structure": "a calculated one from the Alexandria database"}, "values": {"sites": {"Hf": {"Vzz_1e21_V_per_m2": -3.58, "asymmetry": 0.0, "isotope": "177Hf", "quadrupole_coupling_size_MHz": 292, "highest_NQR_line_MHz": 62.5}, "Pd1": {"Vzz_1e21_V_per_m2": -10.4, "asymmetry": 0.0, "isotope": "105Pd", "quadrupole_coupling_size_MHz": 166, "highest_NQR_line_MHz": 49.8}, "Pd2": {"Vzz_1e21_V_per_m2": 2.25, "asymmetry": 0.0, "isotope": "105Pd", "quadrupole_coupling_size_MHz": 35.9, "highest_NQR_line_MHz": 10.8}, "Pd3": {"Vzz_1e21_V_per_m2": -5.82, "asymmetry": 0.02, "isotope": "105Pd", "quadrupole_coupling_size_MHz": 92.9, "highest_NQR_line_MHz": 27.9}, "Ga": {"Vzz_1e21_V_per_m2": -0.97, "asymmetry": 0.0, "Vzz_axis": "along c", "isotope": "69Ga", "quadrupole_coupling_size_MHz": 4.02, "highest_NQR_line_MHz": 2.01}}}, "ground_state": {"method": "r²SCAN", "program": "our DFT code", "energy_above_hull_meV_per_atom": 52, "magnetic_order": "none"}, "notes_on_the_results": {"notes": ["By Löwdin's projections, Ga's p orbital along the axis of Vzz holds 0.78 electrons, and the two across it 0.73 each on average. These counts move charge from anions to cations, so they compare only between sites with like neighbours, and to about 0.03 electron. In our tests an imbalance of under 0.2 electron followed the gradient poorly.", "The gradient at Pd1, Pd2 and Pd3 is what is left of large parts that cancel. In our repeats of gradients over 0.3 × 10²¹ V/m² that passed our other checks, our DFT code's and VASP's sizes differed by over a quarter at 3 of 36 sites of Pd and 12 of 55 of Pt.", "At Hf, Pd1, Pd2 and Pd3, a coarser mesh of k-points may change the gradient by up to a quarter, or by 0.04 × 10²¹ V/m² where it is small."]}, "run_times": {"this_property": ["Our DFT code, r²SCAN single point with electric field gradients (10 atoms, 2,700 k-points): 20 s on 16 vCPUs (Intel Xeon).", "Our DFT code, r²SCAN single point with electric field gradients (10 atoms, 1,152 k-points): 36 s on 4 vCPUs (Intel Xeon).", "Our DFT code, r²SCAN single point (10 atoms, 576 k-points): 26 s on 4 vCPUs (Intel Xeon).", "Together these used 9.5 vCPU-minutes."]}}